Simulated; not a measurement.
{"formula": "Ti2Ta2Mo3", "space_group": "C2/m", "property": "optical response and colour of a metal", "method": {"name": "r²SCAN", "program": "dft", "known_error": "In our tests on 21 metals, its reflectance near 633 nm missed the measured one by 4 percentage points in the median, but by 19 to 28 in copper, TiN and AuAl₂, and in an earlier test by 38 in VN."}, "notes": ["The spectrum is that of independent particles, without local fields or spin–orbit coupling. The free electrons' damping isn't calculated, but taken as 0.1 eV. The transitions between bands are smeared by 0.1 eV, and their lifetimes, which would smooth peaks and dips, are left out.", "A reflectance is a flat surface's at normal incidence, and the colour is that of its mirror reflection in daylight. They and ε are means over polarisations. The film is free-standing and has that mean ε, and the sunlight is AM1.5G. The sphere is far smaller than the wavelength, and a value for a range is a mean over photon energy. The dip is the lowest clear local minimum from 390 to 750 nm, and its place is only rough.", "The lowest plasmon is taken as the first energy at which ε₁ rises through zero with an ε₂ under 2, or under 5 if that zero is sharp. The strongest peak of energy loss can lie far higher. Over 8 eV ε₁ often grazes zero, so the plasmon can be many eV wide, and another zero could have counted. Its energy hasn't been tested against measurement."], "values": {"unscreened_plasma_energy_of_free_electrons_eV": 4.36, "least_unscreened_plasma_energy_over_polarisations_eV": 3.92, "polarisation_of_plasmon_and_onset": "in the direction in which the crystal conducts best", "lowest_plasmon_eV": 10.55, "interband_onset_eV": null, "reflectance_percent": {"450 nm": 54, "550 nm": 55, "633 nm": 58, "650 nm": 59}, "permittivity_at_633_nm": {"ε1": -2.5, "ε2": 23}, "dip_in_reflectance": {"wavelength_nm": 410, "reflectance_percent": 53}, "interband_ε2": {"0.5 eV": 116, "0.75 eV": 68, "1 eV": 49, "1.25 eV": 41, "1.5 eV": 31, "2 eV": 23, "3 eV": 21, "5 eV": 17}, "plasmonic_quality_−ε1/ε2_at_633_nm": 0.11, "colour_CIELAB": {"L*": 79, "a*": 1, "b*": 2, "C*": 2}, "sunlight_absorbed_by_an_opaque_piece_percent": 36, "daylight_through_a_10_nm_film_percent": 19, "width_of_hyperbolic_range_eV": 0.0, "absorption_of_a_small_sphere_in_water_um2_per_um3": {"400 to 700 nm": 11, "700 to 1350 nm": 3.9}, "mean_interband_ε2_from_800_to_2500_nm": 56}, "structure": {"cell": {"a": 9.723, "b": 4.463, "c": 5.357, "beta": 97.17}, "sites": [["Ti", "4i", 0.2784, 0, 0.1622], ["Ta", "4i", 0.421, 0, 0.7187], ["Mo", "2a", 0, 0, 0], ["Mo", "4i", 0.137, 0, 0.5803]], "relaxed_in": "r²SCAN", "starting_structure": "a calculated one from the Alexandria database"}, "ground_state": {"method": "r²SCAN", "program": "dft", "energy_above_hull_meV_per_atom": 28, "magnetic_order": "none"}, "notes_on_the_results": {"notes": ["The free electrons' plasma energy is 4.36 eV (4.8 nearly perpendicular to the ab plane, 4.4 at 10° from a and 3.9 along b). The plasmon is given for light polarised in the direction in which the crystal conducts best. That polarisation's ε₁ first rises through zero at 2.60 eV, but with an ε₂ of 20 that is too damped to count as a plasmon. The lowest zero that is sharp, or has little loss, is the plasmon at 10.55 eV.", "For light polarised in the direction in which the crystal conducts best, the ε₂ of the transitions between bands is already over 1 at 0.3 eV, the lowest energy that is looked at, so no onset is given. A clear window, in which it stays under 1 just above the plasmon, is looked for only where the plasmon lies under 5 eV.", "The absorption of a small sphere of it in water has no strong, clear peak between 0.5 and 5 eV, but rises to 30 μm² per μm³ by 5 eV. The sphere's plasmon needs ε₁ near −3.5 and a small ε₂.", "From 3.54 eV to 4.06 eV, ε₁ is negative for one polarisation and positive for another, and that is the widest of several such stretches. But to count as hyperbolic it has to be larger in size than ε₂ in both, and no such range is 0.05 eV wide. Within that stretch it comes nearest at 3.68 eV, where ε is −2.0 + 19i at 5° from c and 0.60 + 20i along b."]}, "run_times": {"this_property": ["r²SCAN single point with independent-particle optics (7 atoms, 560 k-points, 280-point k-mesh for the optics, 117 bands, k·p interpolation between the k-points): 63 s on 4 vCPUs (AMD EPYC)."]}}